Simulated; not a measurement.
{"formula": "CdZn2S3", "space_group": "Cc", "property": "Seebeck coefficient against doping and temperature", "of": {"carriers": "electrons"}, "method": {"name": "Boltzmann equation at a constant relaxation time, on r²SCAN's bands with spin–orbit coupling", "program": "The DFT code and BoltzTraP2 26.3.1", "known_error": "In our only tests with gaps over 1 eV in r²SCAN, on three oxides and TiCoSb, whose gaps reach 2.2 eV, it fell short of all 14 measured coefficients, typically by a third."}, "notes": ["BoltzTraP2 interpolated the bands from 353 k-points that symmetry leaves distinct, and misses further points near the edges by about 1 meV.", "Each mass is that of one parabolic band with as many electrons and the same conductivity or Seebeck coefficient.", "The values without an axis are for grains of all orientations side by side. In so low a symmetry the axes are the conductivity's principal ones, which are found anew at each doping and temperature.", "While one sign of carrier conducts, the coefficient depends on how the relaxation time changes with energy, and not on its length. The second set of values has scattering in proportion to the density of states, which in doped crystals missed measurements by more, nearly always falling short, and sometimes had the wrong sign.", "The highest power factor is sought among the dopings of 10¹⁷ to 10²¹ per cm³ that give the coefficient the carriers' own sign, and leave the Fermi level within 0.5 eV of the gap.", "Doping only moves the Fermi level in the static crystal's bands, which is crude at 10²¹ per cm³. Phonon drag and polarons are left out, and whether the crystal can be so doped or so heated isn't calculated.", "The remaining notes are on the crystal's structure and ground state.", "The gap in r²SCAN is typically 20 to 30% too narrow, by our tests."], "caution": "Some of these results are doubtful; see the notes after them.", "values": {"net_doping_per_cm3": [1e+18, 1e+19, 1e+20, 1e+21], "seebeck_coefficient_microvolt_per_K": {"300 K": [-278, -110, -29, null], "600 K": [-369, -183, -58, null], "900 K": [-424, -233, -85, null]}, "seebeck_coefficient_with_scattering_by_density_of_states_microvolt_per_K": {"300 K": [-228, -74, -11, null], "600 K": [-315, -134, -24, null], "900 K": [-366, -178, -40, null]}, "seebeck_coefficient_by_axis_microvolt_per_K": {"best conducting": {"300 K": [-278, -110, -29, null], "600 K": [-369, -183, -58, null], "900 K": [-424, -233, -86, null]}, "second": {"300 K": [-278, -110, -29, null], "600 K": [-369, -183, -58, null], "900 K": [-424, -233, -85, null]}, "third": {"300 K": [-278, -110, -29, null], "600 K": [-369, -183, -58, null], "900 K": [-424, -233, -85, null]}}, "conductivity_over_relaxation_time_1e18_per_ohm_m_s": {"300 K": [0.15, 1.4, 11, null], "600 K": [0.14, 1.3, 11, null], "900 K": [0.13, 1.3, 11, null]}, "conductivity_over_relaxation_time_by_axis_1e18_per_ohm_m_s": {"best conducting": {"300 K": [0.15, 1.4, 11, null], "600 K": [0.14, 1.3, 11, null], "900 K": [0.13, 1.3, 11, null]}, "second": {"300 K": [0.15, 1.4, 11, null], "600 K": [0.14, 1.3, 11, null], "900 K": [0.13, 1.3, 11, null]}, "third": {"300 K": [0.14, 1.4, 11, null], "600 K": [0.13, 1.3, 11, null], "900 K": [0.13, 1.2, 10, null]}}, "fermi_level_above_the_conduction_band_bottom_eV": {"300 K": [-0.01, 0.08, 0.36, null], "600 K": [-0.09, 0.05, 0.35, null], "900 K": [-0.19, 0.01, 0.34, null]}, "conductivity_mass_in_electron_masses": {"300 K": [0.19, 0.2, 0.26, null], "600 K": [0.21, 0.21, 0.26, null], "900 K": [0.22, 0.22, 0.27, null]}, "seebeck_mass_in_electron_masses": {"300 K": [0.18, 0.19, 0.21, null], "600 K": [0.19, 0.19, 0.21, null], "900 K": [0.19, 0.2, 0.21, null]}, "highest_power_factor_over_relaxation_time_1e10_W_per_m_K2_s": {"300 K": 1.7, "600 K": 4.7, "900 K": 8.4}, "doping_at_that_power_factor_per_cm3": {"300 K": 7e+18, "600 K": 2e+19, "900 K": 4e+19}, "seebeck_coefficient_at_that_power_factor_microvolt_per_K": {"300 K": -136, "600 K": -136, "900 K": -137}, "gap_of_these_bands_eV": 2.17}, "structure": {"cell": {"a": 6.787, "b": 11.804, "c": 6.76, "beta": 109.08}, "sites": [["Cd", "4a", 0, 0.0869, 0], ["Zn", "4a", 0.0004, 0.417, 0.0028], ["Zn", "4a", 0.0017, 0.2547, 0.5038], ["S", "4a", 0.1053, 0.4185, 0.3696], ["S", "4a", 0.1357, 0.2625, 0.8717], ["S", "4a", 0.1386, 0.0947, 0.3946]], "relaxed_in": "r²SCAN", "starting_structure": "a calculated one from the Alexandria database"}, "ground_state": {"method": "r²SCAN", "program": "dft", "energy_above_hull_meV_per_atom": 10, "magnetic_order": "none"}, "notes_on_the_results": {"notes": ["The bands have a gap of 2.17 eV, against a gap of 2.18 eV without spin–orbit coupling.", "Within 0.3 eV of their bottom, the conduction bands have minima at Γ (one valley).", "A null Seebeck coefficient at one doping is where the Fermi level would lie over 0.5 eV beyond the gap, which wasn't calculated."]}, "run_times": {"this_property": ["r²SCAN+SOC single point with band energies, 3 runs (12 atoms, 36 k-points): from 34 s (bands at 55 k-points) to 62 s (bands at 149 k-points) on 16 vCPUs (AMD EPYC), summing to 2.6 min.", "BoltzTraP2, band interpolation and Boltzmann transport (12 atoms, 14 bands, 353 irreducible k-points): 6 s on 4 vCPUs (Intel Xeon).", "BoltzTraP2, band interpolation and search for valleys (12 atoms, 14 bands, 353 irreducible k-points): 4 s on 4 vCPUs (Intel Xeon).", "Together these used 42 vCPU-minutes."]}}